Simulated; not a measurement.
{"material": "an amorphous solid of 66.7% SiO₂, 33.3% PbO by moles", "nominal_atomic_percent": {"O": 62.5, "Pb": 12.49, "Si": 25.01}, "how_its_cells_were_made": "The learned potential PET-MAD-S 1.6 cooled 6 melts of about 100 atoms (starting temperature 3900 to 4400 K) at 85 to 97 K/ps, with its pressure corrected to DFT's, to 45% of their starting temperature, and then to 300 K in a few ps. VASP, in r²SCAN+rVV10 without spin, then relaxed each glass's atoms and volume at 0 K. Springs kept the hot anions from pairing. So fast a quench leaves more disorder than a real glass has, and the composition may really crystallise or unmix.", "cell": "Number 5 of 6. One cell's values scatter about the glass's.", "atoms_in_the_cell": {"O": 62, "Pb": 12, "Si": 25}, "structure": {"method": "A learned potential's quench, last relaxed in r²SCAN+rVV10 by our DFT code.", "cubic_cell_side_angstrom": 11.61, "positions_angstrom": {"O": [[7.17, 6.13, 3.18], [6.93, 6.13, 10.56], [2.0, 4.5, 4.06], [3.92, 3.38, 1.63], [9.07, 1.1, 3.82], [4.04, 10.2, 11.46], [10.24, 1.78, 9.63], [1.63, 10.44, 9.28], [9.22, 4.7, 10.66], [2.21, 0.45, 3.69], [6.16, 9.78, 1.35], [10.77, 5.15, 4.71], [4.65, 5.25, 11.52], [7.53, 8.7, 3.92], [9.16, 6.54, 1.46], [5.13, 7.82, 0.08], [11.34, 5.26, 2.15], [11.05, 2.81, 3.33], [5.21, 4.4, 5.21], [10.22, 3.11, 7.19], [2.09, 11.23, 6.79], [4.69, 2.43, 9.91], [6.6, 2.12, 8.01], [2.85, 5.78, 1.83], [11.25, 0.25, 2.63], [4.25, 0.34, 1.78], [0.89, 9.68, 3.56], [0.11, 11.55, 5.14], [3.86, 6.45, 4.19], [11.38, 0.72, 7.48], [6.13, 6.93, 5.4], [11.0, 9.55, 10.31], [11.47, 9.43, 7.58], [8.87, 0.81, 7.57], [1.81, 10.8, 1.11], [2.93, 1.01, 11.22], [3.61, 0.45, 8.71], [6.59, 11.07, 7.34], [4.1, 6.2, 6.82], [6.34, 9.69, 10.21], [11.03, 6.58, 6.79], [3.72, 9.47, 7.87], [2.86, 5.02, 8.76], [1.54, 2.13, 5.99], [6.85, 11.4, 3.4], [7.2, 1.37, 5.63], [11.39, 6.44, 11.43], [0.37, 4.55, 9.32], [11.25, 7.96, 1.97], [1.05, 7.78, 9.05], [9.6, 1.77, 1.25], [2.25, 4.33, 11.31], [4.74, 6.74, 9.31], [10.83, 7.92, 4.55], [7.36, 4.6, 0.99], [6.95, 3.47, 10.26], [6.74, 2.47, 3.41], [9.03, 4.36, 2.99], [5.42, 4.4, 8.28], [2.11, 2.6, 9.33], [1.5, 7.11, 3.66], [8.69, 6.67, 5.3]], "Pb": [[3.15, 2.52, 4.21], [10.77, 3.16, 11.26], [10.54, 6.47, 9.46], [8.2, 9.89, 2.2], [4.82, 10.32, 3.2], [5.95, 9.08, 8.11], [1.51, 7.81, 6.87], [0.04, 11.38, 11.45], [7.32, 3.87, 5.23], [5.73, 2.15, 1.23], [9.97, 10.44, 6.36], [0.53, 4.14, 6.76]], "Si": [[0.43, 9.29, 9.14], [10.2, 1.52, 2.69], [5.47, 9.42, 11.51], [0.35, 8.19, 3.39], [1.87, 4.19, 9.74], [2.53, 5.86, 3.42], [2.82, 10.74, 8.17], [10.64, 4.37, 3.29], [7.26, 0.86, 7.21], [7.67, 4.74, 10.98], [5.36, 6.51, 10.81], [3.41, 4.65, 0.81], [8.17, 5.43, 2.12], [3.31, 1.6, 9.78], [5.92, 3.08, 9.09], [3.22, 11.36, 0.64], [10.32, 6.6, 5.38], [7.45, 1.14, 4.01], [0.83, 11.3, 3.62], [4.83, 5.94, 5.37], [10.18, 1.75, 8.04], [10.82, 6.56, 1.26], [0.97, 0.69, 6.35], [4.29, 5.57, 8.3], [7.4, 7.21, 4.42]]}}, "density": {"method": "The volume that VASP's r²SCAN+rVV10 gave after the learned potential's quench.", "known_error": "It was 4% from the measured density (root mean square) in 45 oxide glasses and dense films.", "g_per_cm3": 4.44}, "thermal_conductivity": {"method": "Calculated by the harmonic theory of Allen and Feldman, in r²SCAN+rVV10 without spin, by our plane-wave PAW DFT code. That relaxed the cell's atoms again at its volume, to 0.003 eV/Å, and found its force constants by perturbation theory, at 500 eV and Γ. They were interpolated to 4×4×4 wavevectors, with the long-ranged forces of the Born charges. A mode's diffusivity sums its couplings to the others by the heat flux, and we gave that sum's delta function a Gaussian's standard deviation of 1.3 meV, which is four spacings of the lower half of the modes. The modes have Bose–Einstein statistics, and the structure is frozen at every temperature. Anharmonicity, the long free paths of sound waves, any electrons' heat and a film's interfaces are left out.", "known_error": "It usually reads low, and it failed its check on films. For about 55 bulk oxide glasses at room temperature, it gave a median 0.8 of the measured value, and 0.65 to 1.1 for eight in ten. About a quarter of those were measured as diffusivities, which we multiplied by our own heat capacities. For 19 oxide and nitride films the median was 0.8 too, but that range was 0.5 to 1.6, and it predicted the changes between one laboratory's films no better than assuming none. In–Zn and In–Ga–Zn oxides read 0.45 to 0.75, and no oxide of Hf or Zr could be checked. Other temperatures are nearly unchecked, and the cold values can be much lower still, as Si₃N₄'s was at 100 K.", "cautions": ["Some of these results are doubtful; see the notes after them."], "at_300_k_w_per_m_k": 0.542, "along_x_y_and_z_at_300_k_w_per_m_k": [0.502, 0.548, 0.576], "by_temperature_w_per_m_k": {"100 K": 0.282, "150 K": 0.381, "200 K": 0.452, "250 K": 0.503, "300 K": 0.542, "400 K": 0.596, "500 K": 0.63, "600 K": 0.653}, "notes_on_the_results": {"cautions": ["In this cell, some interpolated modes away from Γ are imaginary, and are left out."]}}, "dielectric_response": {"method": "Perturbation theory in r²SCAN+rVV10 by our DFT code, on a shifted 2×2×2 mesh, with the ions' part from the harmonic modes at Γ. One soft mode can dominate that part in a cell.", "known_error": "These weren't themselves checked against measurements. In 356 oxide cells both constants were a median 2% above those of a method in VASP, whose static constant erred by about 25% against measured oxides. That one was 1.6 to 1.8 times too high for five of nine films with much La or Zr, and only 0.4 to 0.6 of the four highest measured constants, those of Nb₂O₅, SrTa₂O₆, LaLuO₃ and a bismuth borate.", "electronic_dielectric_constant": 2.89, "static_dielectric_constant": 9.95, "mean_born_charges_e": {"O": -1.86, "Pb": 2.69, "Si": 3.31}}, "run_times": ["r²SCAN+rVV10 relaxation, perturbation theory with a field and Allen–Feldman sums in our DFT code (99 atoms): 518 s on 16 vCPUs (AMD EPYC)."]}